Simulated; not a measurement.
{"formula": "ZnMnF6", "space_group": "P-31c", "property": "lattice thermal conductivity", "of": {"temperature_K": 600}, "method": {"name": "the phonons' Boltzmann equation with three-phonon, four-phonon and isotope scattering but none by spins, and wave-like tunnelling between branches, on forces from r²SCAN+U", "program": "The DFT code, phono3py 4.13 and FourPhonon 1.3, with our own scripts for the force constants", "known_error": "In our test of r²SCAN near 300 K on 7 crystals with such strongly damped phonons, it was typically a factor of 1.4 from the measured value, and mostly too low. None of those was a metal or a magnet, or held hydrogen."}, "notes": ["The crystal is taken as perfectly ordered, and any mixing of its elements on one kind of site, as in a solid solution, would usually lower the conductivity, and greatly if their masses differ widely.", "The conductivity is a mean over directions, for the perfect lattice as it is at 0 K, whether or not that survives to this temperature.", "The force constants were fitted to the forces in 84 randomly displaced supercells, with Born charges found by perturbation theory with PBEsol+U, on the crystal as relaxed in that, with a U of 3.9 eV on Mn.", "The forces are those of the ferromagnetic state that was calculated, at 0 K. Heat that the spins carry is left out, and so is their scattering of phonons. That scattering would lower the lattice's part, above all where the spins are disordered. In our test at 300 K, MnF₂, MnO and MnTe, and NiO and Fe₂O₃ with a U, came out at 0.7 to 1.4 times their measured conductivities, but Cr₂O₃ at 3.4 times.", "The strongest bonds set the cubic forces' share, which says little of a loosely held atom.", "The carriers' medians are weighted by the heat that each mode carries, and that of the free path needn't be the product of the other two. These medians follow whichever modes still carry the heat, so more scattering can raise them.", "Branches are counted from the lowest at each wavevector.", "The phonons' mesh has 405 wavevectors, and a listed mode's share of the heat is that of all its equivalent wavevectors together. The modes nearest Γ also stand for the longer waves that the mesh misses, so their shares, and those of the lowest frequencies, depend on the mesh. The four-phonon rates are sampled at random, so the lifetime and share of a mode that is scattered mostly that way can be far off.", "Tunnelling between branches is in the conductivity, and is left out of the shares of the heat and of the medians.", "The heat capacity and the diffusivity too are the vibrations' alone.", "Wavevectors q are in the reciprocal axes of the conventional cell.", "The remaining notes are on the crystal's structure and ground state.", "In our tests on five chlorides and bromides, the gap in r²SCAN with a U was up to 1.5 eV too narrow. We have tested no fluoride, whose gap may be several eV too narrow.", "r²SCAN+U can choose the wrong magnetic order, or give one to a crystal that really has none."], "caution": "Some of these results are doubtful; see the notes after them.", "structure": {"cell": {"a": 4.831, "c": 9.017}, "sites": [["Zn", "2c", "1/3", "2/3", 0.25], ["Mn", "2b", 0, 0, 0], ["F", "12i", 0.0167, 0.314, 0.1168]], "relaxed_in": "r²SCAN+U (U = 1.7 eV on Mn)", "starting_structure": "a calculated one from the Alexandria database"}, "values": {"conductivity_W_per_m_K": 2.5, "conductivity_by_axis_W_per_m_K": {"a": 2.3, "b": 2.3, "c": 3.0}, "isotopically_pure_conductivity_W_per_m_K": 2.5, "conductivity_in_100_nm_grains_W_per_m_K": 2.2, "conductivity_by_axis_within_one_100_nm_grain_W_per_m_K": {"a": 2.0, "b": 2.0, "c": 2.7}, "frequency_below_which_heat_is_carried_in_100_nm_grains_cm-1": {"50%": 69, "90%": 240}, "percent_of_heat_by_the_lowest_three_branches_in_100_nm_grains": 66, "lattice_thermal_diffusivity_mm2_per_s": 0.74, "isochoric_heat_capacity_MJ_per_m3_K": 3.42, "heat_carriers": {"median_free_path_nm": 9.7, "median_speed_km_per_s": 2.6, "median_lifetime_ps": 3.0, "percent_of_heat_capacity_that_carries_half_the_heat": 1.1}, "frequency_below_which_heat_is_carried_cm-1": {"50%": 59, "90%": 213}, "percent_of_heat_by_frequency_cm-1": {"0 to 100": 77, "100 to 200": 12, "200 to 300": 3, "300 to 400": 1, "400 to 500": 0, "500 to 600": 2, "over 600": 3}, "percent_of_heat_by_branch": {"1": 31, "2": 19, "3": 21, "4": 5, "5": 6, "6": 3, "7 to 48": 16}, "modes_that_carry_the_most_heat": [{"branch": 1, "at": "q = (1/9, 0, 0)", "equivalent_wavevectors": 6, "frequency_cm-1": 22, "speed_km_per_s": 2.4, "lifetime_ps": 36, "percent_of_heat": 6.4}, {"branch": 1, "at": "q = (1/9, 0, 1/5)", "equivalent_wavevectors": 12, "frequency_cm-1": 30, "speed_km_per_s": 2.5, "lifetime_ps": 18, "percent_of_heat": 6.1}, {"branch": 3, "at": "q = (1/9, 0, 0)", "equivalent_wavevectors": 6, "frequency_cm-1": 37, "speed_km_per_s": 4.1, "lifetime_ps": 9.4, "percent_of_heat": 4.9}, {"branch": 2, "at": "q = (1/9, 0, 1/5)", "equivalent_wavevectors": 12, "frequency_cm-1": 33, "speed_km_per_s": 3.2, "lifetime_ps": 7.8, "percent_of_heat": 4.2}, {"branch": 3, "at": "q = (1/9, 0, 1/5)", "equivalent_wavevectors": 12, "frequency_cm-1": 57, "speed_km_per_s": 4.7, "lifetime_ps": 2.8, "percent_of_heat": 3.2}, {"branch": 3, "at": "q = (0, 0, 1/5)", "equivalent_wavevectors": 2, "frequency_cm-1": 39, "speed_km_per_s": 5.2, "lifetime_ps": 12, "percent_of_heat": 3.0}, {"branch": 2, "at": "q = (1/9, 0, 0)", "equivalent_wavevectors": 6, "frequency_cm-1": 29, "speed_km_per_s": 3.2, "lifetime_ps": 7.6, "percent_of_heat": 2.5}, {"branch": 1, "at": "q = (1/9, 0, 2/5)", "equivalent_wavevectors": 12, "frequency_cm-1": 46, "speed_km_per_s": 2.8, "lifetime_ps": 4.8, "percent_of_heat": 1.5}], "heat_capacity_weighted_anharmonic_linewidth_percent_of_frequency": 5.9, "cubic_forces_at_classical_thermal_displacements_percent_of_harmonic": 24, "four_phonon_percent_of_heat_carrying_phonons_scattering": 18, "tunnelling_percent_of_conductivity": 21}, "ground_state": {"method": "r²SCAN+U", "program": "dft", "energy_above_hull_meV_per_atom": 8, "magnetic_order": "ferromagnetic", "kind_of_order_is_decided_in_this_method": false}, "notes_on_the_results": {"notes": ["The conductivity would be 18% higher without four-phonon scattering, and 1% higher in the relaxation-time approximation.", "Our own correction for the longest sound waves, which phono3py's mesh samples poorly, gives 11% of the conductivity.", "The grains' walls are taken to scatter every phonon. The conductivity in grains includes 0.54 W/(m K) of tunnelling, which was calculated again with the walls' scattering added to the modes' widths. The values by axis within one grain include tunnelling.", "Tunnelling isn't calculated again for the mean values without four-phonon scattering and with one isotope of each element, but is held at 0.54 W/(m K).", "By the fitted force constants, the lowest optical mode at Γ is 103 cm⁻¹, moving the atoms mostly perpendicular to c, with 69% of its kinetic energy on F and 30% on Mn; and the lowest mode of the waves that double the cell, at A, is 58 cm⁻¹, moving the atoms mostly perpendicular to c, with 53% of its kinetic energy on F, 24% on Zn and 22% on Mn. A mode can be low because its atoms are heavy, so these shares needn't show which atom is held most loosely.", "At 600 K its phonons are strongly damped. Heat then also shifts their frequencies, which is left out, and can change the value by a third or more.", "A separate calculation of its harmonic spectrum, by frozen waves, found no imaginary mode at its own wavevectors.", "The remaining notes are on the crystal's structure and ground state.", "The crystal lies 8 meV per atom above another structure of this formula, one from the Materials Project in space group R-3.", "The magnetic order is undecided, since the lowest states are too close to rank with confidence.", "The gap depends on the order: in r²SCAN+U and on the same k-points, another state, with opposed spins and no net moment, has a gap that is 0.14 eV wider."]}, "run_times": {"this_property": ["Drawing of randomly displaced supercells: 2 s on 4 vCPUs (AMD EPYC).", "r²SCAN+U single point, 88 runs (spin-polarised): from 7 s (48 atoms, 6 k-points) to 40 s (80 atoms, 6 k-points) on 16 vCPUs, summing to 25 min.", "PBEsol+U single point, 2 runs (16 atoms, spin-polarised): 9 s (75 k-points) and 17 s (256 k-points) on 4 vCPUs.", "PBEsol+U relaxation (16 atoms, 75 k-points, spin-polarised, 6 steps): 12 s on 4 vCPUs (AMD EPYC).", "PBEsol+U single point with band energies, 2 runs (16 atoms, 256 k-points, spin-polarised): 11 s (bands at 26 k-points) and 16 s (bands at 70 k-points) on 16 vCPUs (AMD EPYC).", "PBEsol+U DFPT permittivity and Born charges with their ground state (16 atoms, 108 k-points, further k-points of its own for the field's response, spin-polarised): 27 s on 16 vCPUs (AMD EPYC).", "phono3py and FourPhonon, phonon Boltzmann transport with three-phonon scattering and randomly sampled four-phonon processes, after a fit of force constants to given forces (16 atoms, 405 three-phonon q-points): 2.3 min on 16 vCPUs (Intel Xeon).", "Together these used 7.5 vCPU-hours."]}}